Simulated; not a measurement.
{"formula": "YCu2Ga3", "space_group": "C2/m", "property": "relaxed structure and formation energy", "method": {"name": "r²SCAN", "program": "dft", "known_error": "On alloys and other crystals with few anions or none in our tests, it missed measured formation enthalpies by 0.05 eV per atom and volumes by 1.5% on average. Its competing phases and elements may have used any of our builds. Put on one zero, their energies agreed within 0.13 meV per atom in nine of ten, but about one magnetic run in fifty ended in another state."}, "notes": ["A learned potential took the relaxation's first steps, and DFT finished it. No distortion of lower symmetry was looked for, except any that an order of spins or orbitals brings, so the crystal may be unstable against one.", "The hull is built from a list of measured and predicted phases of these elements, in the same method. Most of those were relaxed by a learned potential and then loosely by DFT, which in a few left the potential's cell as it was.", "In our tests the cohesive energies of 22 transition metals missed by 0.4 eV per atom on average, and a compound carries its elements' errors in proportion.", "The states at the Fermi level are averaged over about 0.1 eV.", "A label such as Y1 counts that element's sites, in the structure's order.", "The formation energy is relative to hcp Y (ferromagnetic in r²SCAN, unlike the real metal; the moments lower that metal by about 40 meV per Y atom), fcc Cu and α-Ga.", "Our list of phases has no other structure of this formula, so none was compared."], "values": {"formation_energy_eV_per_atom": -0.44, "energy_above_hull_meV_per_atom": 34, "cohesive_energy_eV_per_atom": 3.84, "band_gap_eV": 0.0, "states_at_fermi_level_per_eV_per_atom": 0.26, "unenhanced_sommerfeld_coefficient_mJ_per_K2_per_mol_of_atoms": 0.62, "density_g_per_cm3": 7.11, "volume_Å3_per_atom": 16.56, "magnetic_order": "none", "dimensions_of_bonding": 3, "is_polar": false, "nearest_neighbours_Å": {"Cu–Ga": 2.38, "Ga–Ga": 2.47, "Y–Ga": 3.03, "Y–Cu": 3.06}, "neighbours": {"Y1": "6 Cu (4 at 3.06 and 2 at 3.19 Å) and 10 Ga (4 at 3.18, 4 at 3.24 and 2 at 3.30 Å)", "Y2": "9 Ga at 3.03 to 3.40 Å and 7 Cu at 3.12 to 3.53 Å", "Cu1": "6 Ga at 2.43 to 2.63 Å, 2 Cu at 3.14 Å and 4 Y (1 at 3.19, 2 at 3.29 and 1 at 3.53 Å)", "Cu2": "7 Ga at 2.41 to 2.57 Å, 1 Cu at 2.85 Å and 2 Y at 3.12 Å", "Cu3": "5 Ga at 2.38 to 2.49 Å, 1 Cu at 2.85 Å and 4 Y (2 at 3.06 and 2 at 3.20 Å)", "Ga1": "4 Cu at 2.49 Å, 4 Ga at 2.68 Å and 4 Y at 3.40 Å", "Ga2": "4 Cu (2 at 2.41 and 2 at 2.56 Å), 5 Ga (1 at 2.66, 2 at 2.68 and 2 at 3.07 Å) and 3 Y (1 at 3.18, 1 at 3.30 and 1 at 3.34 Å)", "Ga3": "4 Cu (1 at 2.41, 2 at 2.57 and 1 at 2.60 Å), 3 Ga (1 at 2.66 and 2 at 2.73 Å) and 2 Y at 3.05 Å", "Ga4": "4 Cu (1 at 2.38, 1 at 2.43 and 2 at 2.51 Å), 1 Ga at 2.47 Å and 4 Y (2 at 3.03 and 2 at 3.24 Å)", "Ga5": "5 Ga (1 at 2.47, 2 at 2.73 and 2 at 3.07 Å), 4 Cu (1 at 2.47, 1 at 2.48 and 2 at 2.63 Å) and 3 Y (2 at 3.18 and 1 at 3.27 Å) [distorted cuboctahedron]"}, "lowest_mixture_of_other_formulas": [{"formula": "Y2Cu3Ga5", "space_group": "Ibam", "share_of_atoms": 0.625, "formation_energy_eV_per_atom": -0.536, "structure_is_from": "Alexandria"}, {"formula": "YCu6Ga6", "space_group": "Immm", "share_of_atoms": 0.271, "formation_energy_eV_per_atom": -0.304, "structure_is_by_analogy": true}, {"formula": "YCuGa3", "space_group": "I4mm", "share_of_atoms": 0.104, "formation_energy_eV_per_atom": -0.542, "structure_is_by_analogy": true}], "energy_above_that_mixture_meV_per_atom": 34}, "structure": {"cell": {"a": 15.972, "b": 4.025, "c": 9.571, "beta": 104.38}, "sites": [["Y", "2a", 0, 0, 0], ["Y", "4i", 0.1536, 0, 0.705], ["Cu", "4i", 0.2061, 0, 0.0862], ["Cu", "4i", 0.3532, 0, 0.5462], ["Cu", "4i", 0.489, 0, 0.2354], ["Ga", "2d", 0, 0.5, 0.5], ["Ga", "4i", 0.051, 0, 0.3557], ["Ga", "4i", 0.2188, 0, 0.3628], ["Ga", "4i", 0.3538, 0, 0.0613], ["Ga", "4i", 0.3647, 0, 0.8088]], "relaxed_in": "r²SCAN", "before_relaxation": {"source": "a calculated one from the Alexandria database", "space_group": "C2/m", "cell": {"a": 16.106, "b": 4.082, "c": 9.674, "beta": 104.53}, "sites": [["Y", "2a", 0, 0, 0], ["Y", "4i", 0.1555, 0, 0.7065], ["Cu", "4i", 0.2042, 0, 0.0872], ["Cu", "4i", 0.3532, 0, 0.5461], ["Cu", "4i", 0.4877, 0, 0.2347], ["Ga", "2d", 0, 0.5, 0.5], ["Ga", "4i", 0.0494, 0, 0.3555], ["Ga", "4i", 0.2185, 0, 0.3634], ["Ga", "4i", 0.3522, 0, 0.0617], ["Ga", "4i", 0.3663, 0, 0.8103]]}}, "notes_on_the_results": {"notes": ["The relaxed crystal is itself among the listed phases, one from Alexandria.", "No lower state came from starting with parallel or opposed spins.", "Its electrons could fill whole bands, but these overlap the next by at least 1.81 eV."]}, "run_times": {"relaxation_and_ground_state": ["The learned potential PET-MAD, first guess at the structure, which DFT may not use (18 atoms): 12 s on 4 vCPUs (AMD EPYC).", "r²SCAN single point (18 atoms, 36 k-points, spin-polarised): 34 s on 4 vCPUs (Intel Xeon).", "r²SCAN single point, 14 runs: from 6 s (18 atoms, 120 k-points, light settings) to 41 s (36 atoms, 60 k-points, spin-polarised, light settings) on 16 vCPUs, summing to 4.5 min.", "r²SCAN relaxation (18 atoms, 144 k-points, 5 steps): 16 s on 16 vCPUs (AMD EPYC).", "r²SCAN single point with band energies (18 atoms, 160 k-points, bands at 229 k-points): 64 s on 16 vCPUs (Intel Xeon).", "Together these used 96 vCPU-minutes."]}}